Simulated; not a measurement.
{"formula": "ScMg2", "space_group": "P6/mmm", "property": "electric field gradients and quadrupole couplings", "method": {"name": "r²SCAN", "program": "dft", "known_error": "In our tests on 74 crystals, none a known magnet or with a U, 83 quadrupole couplings lay typically 10% from the measured ones, but small ones can be far off, and in four salts with nearly degenerate d orbitals Fe's Mössbauer splittings were mostly 1.6 to 3 times too large."}, "notes": ["The gradients are for atoms at rest. Vzz is the tensor's principal value of largest size. A coupling is the size of eQVzz/h, for the isotope's tabulated quadrupole moment Q (Stone, IAEA, INDC(NDS)-0833, 2021).", "The gradients are those of the magnetic state, whose order, uneven filling of the orbitals or slight distortion can give a site a gradient or an asymmetry that the structure's symmetry forbids. Where it makes a site's atoms differ, the largest is given. An NQR line leaves out the hyperfine field of that order, which would split it."], "caution": "Some of these results are doubtful; see the notes after them.", "structure": {"cell": {"a": 5.051, "c": 3.177}, "sites": [["Sc", "1a", 0, 0, 0], ["Mg", "2d", "1/3", "2/3", 0.5]], "relaxed_in": "r²SCAN", "starting_structure": "a calculated one from the Alexandria database"}, "values": {"sites": {"Sc": {"Vzz_1e21_V_per_m2": -2.76, "asymmetry": 0.0, "Vzz_axis": "along c (towards a neighbouring Sc)", "isotope": "45Sc", "quadrupole_coupling_size_MHz": 14.7, "highest_NQR_line_MHz": 3.15}, "Mg": {"Vzz_1e21_V_per_m2": 1.22, "asymmetry": 0.0, "isotope": "25Mg", "quadrupole_coupling_size_MHz": 5.88, "highest_NQR_line_MHz": 1.76}}}, "ground_state": {"method": "r²SCAN", "program": "dft", "energy_above_hull_meV_per_atom": 26, "magnetic_order": "ferromagnetic", "kind_of_order_is_decided_in_this_method": false}, "notes_on_the_results": {"notes": ["At Mg, a coarser mesh of k-points may change the gradient by up to a quarter, or by 0.04 × 10²¹ V/m² where it is small.", "The remaining notes are on the crystal's structure and ground state.", "Another structure of this formula, one built by analogy in space group I4/mmm, lies 19 meV per atom below the crystal.", "The magnetic order is undecided, since the lowest states are too close to rank with confidence. DFT often gives a metal weak moments that the real one lacks, so this one's may not be real."]}, "run_times": {"this_property": ["r²SCAN single point with electric field gradients (3 atoms, 16,940 k-points, spin-polarised): 23 s on 16 vCPUs (AMD EPYC).", "r²SCAN single point with electric field gradients (3 atoms, 6,656 k-points, spin-polarised): 74 s on 4 vCPUs (Intel Xeon).", "Together these used 11 vCPU-minutes."]}}